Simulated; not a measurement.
{"formula": "C14H22Cl4N4", "space_group": "P-1", "property": "refractive index and optical absorption", "method": {"name": "r²SCAN+rVV10 by independent particles, moved to HSE06's gap, without excitons, local fields, phonons or spin–orbit coupling", "program": "dft", "known_error": "In our tests on three crystals of molecules or rare-gas atoms the refractive index was 6 to 9% too high, partly because their relaxed cells are denser than the measured ones."}, "notes": ["Local fields, which are strong in a molecule or a molecular ion, would lower the index most along its bonds, and can halve the birefringence.", "The onsets rest on HSE06's gap, which is too narrow in such crystals, and leave out excitons, which lower a real edge and so take back much of that error, or reverse it. In our two tests, that gap lay 0.3 and 0.4 eV above the measured edge of absorption.", "Coordinates of k are in the reciprocal axes of the conventional cell.", "The remaining notes are on the crystal's structure and ground state.", "In a crystal of molecules, the gap in r²SCAN+rVV10 was typically 35 to 45% narrower than by G₀W₀ in our tests."], "structure": {"cell": {"a": 5.211, "b": 8.979, "c": 10.587, "alpha": 64.58, "beta": 79.96, "gamma": 85.9}, "sites": [["C", "2i", 0.015, 0.2693, 0.2165], ["C", "2i", 0.0251, 0.5259, 0.4205], ["C", "2i", 0.0715, 0.4151, 0.2409], ["C", "2i", 0.0911, 0.991, 0.2409], ["C", "2i", 0.0991, 0.9889, 0.8412], ["C", "2i", 0.1472, 0.1197, 0.2712], ["C", "2i", 0.1704, 0.7167, 0.8665], ["H", "2i", 0.0503, 0.4805, 0.8136], ["H", "2i", 0.1245, 0.3886, 0.6307], ["H", "2i", 0.1695, 0.6794, 0.5622], ["H", "2i", 0.1594, 0.2963, 0.4451], ["H", "2i", 0.1618, 0.0845, 0.8663], ["H", "2i", 0.1983, 0.8766, 0.2795], ["H", "2i", 0.2184, 0.5814, 0.3728], ["H", "2i", 0.2811, 0.6049, 0.9138], ["H", "2i", 0.2759, 0.4531, 0.2046], ["H", "2i", 0.2945, 0.1027, 0.3375], ["H", "2i", 0.3588, 0.822, 0.961], ["N", "2i", 0.0152, 0.3773, 0.3944], ["N", "2i", 0.2218, 0.8441, 0.8923], ["Cl", "2i", 0.4201, 0.2903, 0.8903], ["Cl", "2i", 0.4887, 0.2063, 0.5188]], "relaxed_in": "r²SCAN+rVV10", "starting_structure": "a measured one from the Crystallography Open Database"}, "values": {"refractive_index_at_long_wavelengths": 1.71, "electronic_permittivity": 2.93, "refractive_index_at_589_nm": 1.75, "refractive_index_at_589_nm_by_polarisation": {"at 48° from c": 1.59, "at 47° from b": 1.81, "at 43° from c": 1.83}, "birefringence_at_long_wavelengths": 0.217, "birefringence_at_589_nm": 0.238, "abbe_number": 30, "onset_of_direct_absorption_at_1_per_μm_eV": 4.15, "onset_above_band_gap_eV": 0.13, "onset_of_direct_absorption_at_10_per_μm_eV": 4.46, "direct_absorption_at_589_nm_per_μm": 0, "efficiency_of_an_ideal_solar_cell_0.5_μm_thick_by_direct_absorption_percent": 0.0}, "ground_state": {"method": "r²SCAN+rVV10", "program": "dft", "energy_above_hull_meV_per_atom": 185, "magnetic_order": "none"}, "notes_on_the_results": {"notes": ["Every transition is moved up by 0.95 eV, which makes the least direct gap 4.06 eV, as in HSE06. The band gap in HSE06 is 4.02 eV, and without phonons nothing is absorbed between the two.", "The transition across r²SCAN+rVV10's least direct gap, at the zone-boundary point k = (0.5, 0, 0), is forbidden or nearly so: its Kane energy 2|p|²/m is under 0.01 eV. The first transition at that point whose mean Kane energy is 1 eV or more lies 1.57 eV higher.", "Some polarisation reaches 1 per μm at 4.10 eV, and at 4.31 eV all of them do, a spread of 0.21 eV. The first polarisation lies at 9° from b and the last at 20° from a, 90° apart.", "Up to 11 eV, the mean ε₂, smoothed by 0.1 eV, has peaks of 0.76 at 4.5 eV, 2.1 at 5.7 eV, 2.4 at 6.5 eV and 2.2 at 7.3 eV.", "The remaining notes are on the crystal's structure and ground state.", "Its volume ends 5% smaller than in the measured structure from which it began. The calculation leaves out thermal and zero-point expansion."]}, "run_times": {"this_property": ["HSE06 single point with band energies (44 atoms, 16 k-points, bands at 6 k-points): 21 s on 16 vCPUs (AMD EPYC).", "r²SCAN+rVV10 single point with independent-particle optics (44 atoms, 48 k-points, 170 bands, k·p interpolation between the k-points): 38 s on 16 vCPUs (AMD EPYC).", "r²SCAN+rVV10 single point with independent-particle optics (44 atoms, 48 k-points, 1 k-point for the optics, 62 empty bands): 24 s on 16 vCPUs (AMD EPYC).", "Together these used 22 vCPU-minutes."]}}